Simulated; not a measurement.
{"series": "Capture at the (0/-1) level of P_Si in SiGe, ordered as zinc blende (the real alloy is random), alone and with a neighbouring defect", "what_changes": "the neighbour", "about": "These values are gathered from the members' own records, and the series may have further members that aren't given here. A pair of members is compared in the methods that have both. The methods disagree on it if two put it in opposite orders, each by more than any stated margin, and it's otherwise too close to tell if one is within that margin. Signs are counted likewise. A percentage is null where the mean size is within the margin. Agreement between methods doesn't show that they're right.", "quantities": [{"quantity": "the level above the valence band, in eV", "methods_and_checks": ["DFT, in supercells of 120 to 224 sites, with the screened hybrid HSE06, r²SCAN with 1/ε∞ of exact exchange (DD-r²SCAN), the middle-range hybrid HISS and plain r²SCAN. Each has its own band edges and its own curves, along the line between the two charges' minima. A small v is a vacancy. HSE06's levels passed their lab check, missing 55 measured ones, mostly in Si, Ge and GaN, by 0.13 eV on average (10% of the gap), while HISS's and r²SCAN's failed it. HSE06's differences within a host missed by 0.14 eV, nearly their own mean size, its only three in oxides were about 0.4 eV too shallow, and no gate oxide or silicon nitride was checked."], "members": [{"member": "P_Si–v_Ge", "note": "Its own record has further notes. The search for starts, in HSE06 or r²SCAN, met a state well under its own lowest P_Si–v_Ge(0), at this charge or another, in which the host had rearranged further or another defect had formed. That state wasn't taken as a start. The search for starts, in HSE06 or r²SCAN, met a state well under its own lowest P_Si–v_Ge(-1), at this charge or another, in which the host had rearranged further or another defect had formed. That state wasn't taken as a start.", "HSE06": 0.39, "DD-r²SCAN": 0.43, "HISS": 0.75, "r²SCAN": 0.23}, {"member": "P_Si–v_Si", "note": "Its own record has further notes. The search for starts, in HSE06 or r²SCAN, met a state well under its own lowest P_Si–v_Si(-1), at this charge or another, in which the host had rearranged further or another defect had formed. That state wasn't taken as a start.", "HSE06": 0.48, "r²SCAN": 0.31}], "agreement": {"margin": 0.03, "all methods": {"on_each_member's_sign": {"agree": 2, "disagree": 0}, "on_each_pair's_order": {"agree": 1, "disagree": 0}}, "r²SCAN against HSE06": {"on_each_member's_sign": {"agree": 2, "disagree": 0}, "on_each_pair's_order": {"agree": 1, "disagree": 0}, "mean_difference": -0.165, "mean_absolute_difference_as_percent_of_the_mean_size": 37.9, "mean_absolute_difference_in_changes_between_members_as_percent_of_their_mean_size": 11.1}}}, {"quantity": "the mean of the two charges' relaxation energies, in eV", "methods_and_checks": ["DFT, in supercells of 120 to 224 sites, with the screened hybrid HSE06, r²SCAN with 1/ε∞ of exact exchange (DD-r²SCAN), the middle-range hybrid HISS and plain r²SCAN. Each has its own band edges and its own curves, along the line between the two charges' minima. A small v is a vacancy. These missed their lab check: 20 in HSE06, mostly in GaN, were too large by 0.17 eV on average (53% of their mean), as an offset and not a factor, though changes within a host were good to 28%."], "members": [{"member": "P_Si–v_Ge", "note": "Its own record has further notes. DD-r²SCAN's and r²SCAN's rest on an extended curve.", "HSE06": 0.28, "DD-r²SCAN": 0.32, "HISS": 0.39, "r²SCAN": 0.23}, {"member": "P_Si–v_Si", "note": "Its own record has further notes.", "HSE06": 0.13, "r²SCAN": 0.07}], "agreement": {"margin": 0.03, "all methods": {"on_each_member's_sign": {"agree": 2, "disagree": 0}, "on_each_pair's_order": {"agree": 1, "disagree": 0}}, "r²SCAN against HSE06": {"on_each_member's_sign": {"agree": 2, "disagree": 0}, "on_each_pair's_order": {"agree": 1, "disagree": 0}, "mean_difference": -0.055, "mean_absolute_difference_as_percent_of_the_mean_size": 26.8, "mean_absolute_difference_in_changes_between_members_as_percent_of_their_mean_size": 6.7}}}, {"quantity": "the classical barrier to capturing an electron, in eV, where the level is in the gap and the curves give one under 2.5", "methods_and_checks": ["DFT, in supercells of 120 to 224 sites, with the screened hybrid HSE06, r²SCAN with 1/ε∞ of exact exchange (DD-r²SCAN), the middle-range hybrid HISS and plain r²SCAN. Each has its own band edges and its own curves, along the line between the two charges' minima. A small v is a vacancy. These missed their lab check: half of 16 in HSE06 were 0.12 to 2.3 eV where the measured activation energy is under 0.09, so a high one doesn't show that the real capture is slow."], "members": [{"member": "P_Si–v_Ge", "note": "Its own record has further notes. HSE06's is not found, as the level stops moving. r²SCAN's rests on an extended curve."}, {"member": "P_Si–v_Si", "note": "Its own record has further notes. HSE06's and r²SCAN's rest on an extended curve."}]}]}